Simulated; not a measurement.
{"property": "capture of carriers at a defect's level", "host": "4H-SiC", "formula": "SiC", "space_group": "P6_3mc", "defect": "P on a site of C next to an interstitial F", "symbol": "P_C–F_i", "level": "(+2/+1)", "lies_on": "the quasi-cubic site of C", "series": ["Capture at the levels of P_C–F_i in 4H-SiC", "Capture at the (+2/+1) level of P_C in 4H-SiC, alone and with a neighbouring defect", "Capture at the (+2/+1) level of F_i in 4H-SiC, alone and with a neighbouring defect"], "method": "Every value is calculated by DFT, and not measured, in our plane-wave PAW DFT code. Each is under its method's name: the screened hybrid HSE06; DD-r²SCAN, which is r²SCAN with a share of 1/ε∞ = 0.151 of unscreened exact exchange; the middle-range hybrid HISS; or plain r²SCAN, whose gap is too narrow. The cell has 160 sites, on r²SCAN's lattice, with a shifted 2×2×2 k-mesh and smooth cutoffs centred on 510 eV (HSE06 and HISS) and 570 eV (DD-r²SCAN and r²SCAN). Each charge's start came from a search of many sites, shapes and spins in r²SCAN and HSE06, on an earlier build. HSE06 relaxed those starts. To find two states that a downhill path joins, one charge's structure is then given the other charge and relaxed. Each method relaxed both states at those spins, and followed each along the line through the minima, with closed shells kept unpolarised. Lower electronic states were searched for at both minima's structures, and not at the other points. The points take a looser SCF tolerance than the default, which moved a test's energy by under 0.2 meV. Where the carrier leaves its orbital on the defect, the difference of the two curves is extended as a straight line. Levels have Kumagai and Oba's correction (Phys. Rev. B 89, 195205), and count from that method's own band edges. The ions beyond the cell are added, as a second vibration that a point charge displaces, to the relaxation energies, Huang–Rhys factors, light, barriers and cross-sections. Cross-sections follow Alkauskas, Yan and Van de Walle (Phys. Rev. B 90, 075202), on each method's anharmonic curves. All take HSE06's electron–phonon coupling with the bands within 26 meV of the edge, uncorrected for the cell's charge, and a point charge's Sommerfeld factor at HSE06's harmonic mean mass. That analysis is by our own code. There is no spin–orbit coupling, dispersion term, vibrational entropy or narrowing of the gap by vibrations.", "lab_check": {"result": "This kind missed most of the marks that were set before it was compared with measurements. Only its levels passed. The figures are HSE06's, mostly for Si, Ge and GaN, and no gate oxide or silicon nitride was checked.", "levels": "Passed in HSE06 and DD-r²SCAN, and missed in the other two. 55 of 57 were found, and missed by 0.13 eV on average (10% of the gap), and by up to 0.67. DD-r²SCAN's missed by 0.13, HISS's by 0.18 and r²SCAN's by 0.28. Differences within a host missed by 0.14 eV, which is 90% of their mean size, though those over 0.2 eV had the right sign in 93% of pairs. The only three in oxides (Ga₂O₃ and ZnO) were all about 0.4 eV too shallow (34 to 71% of their depth). HSE06's gaps of GaN and AlN are 8% too narrow, and the other hybrids' 5 to 16% too wide. Oxides' gaps may be further off.", "relaxation_energies": "Missed. 20 were too large by 0.17 eV on average (53% of the measured mean), as an offset and not a factor, and the other hybrids' were larger still. In GaN about 0.07 eV of that comes from how the measured ones are defined. Changes within a host were good to 28%, and those over 0.1 eV had the right sign in 96% of pairs. Ten phonon energies were 37% too low, largely as they leave out the ions beyond the cell.", "light": "Missed. All 16 energies were too low, by 0.45 eV on average (17%; DD-r²SCAN's missed by 12% and HISS's by 11%) and by up to 1.3 in ZnO, though changes over 0.2 eV within a host all had the right sign. Ten widths in GaN were within 11% on average, but their order was unreliable.", "cross_sections": "Missed badly. 30 of 44 got a value. The 16 that release under three times their relaxation energy were off by a median factor of 10, and by up to 10⁵. The other 14 were off by a median factor of about 6,000, and by up to 10¹⁰ or more, nearly all too low, as were all 7 at attractive centres.", "barriers": "Missed. The cross-sections' own had a value for only 11, which missed by 0.02 eV on average, or as much as their size. Of the 16 classical barriers on the curves, 8 were under 0.1 eV, and the rest were 0.12 to 2.3 eV. So a high barrier or a small cross-section here doesn't show that the real capture is slow."}, "known_error": "A random sample, of 69 levels of 25 defects, was repeated in HSE06 in a cell about twice as large, at one k-point. In gaps over 2 eV the levels moved by 0.3% of the gap on average, the relaxation energies by 1.5% of their mean and the barriers by 5% of theirs. In narrower gaps those were 1.3%, 7% and 27%, the last mostly in a few cases. Cross-sections typically moved under twofold, but at worst by over 10⁵ (in Ge). By the later, fuller set of those repeats, about one in nine distances between the minima, and one in seven Huang–Rhys factors, moved by 10% or more. Searching 26 crossings in all coordinates changed their barriers by about 20% of their mean, and lowered 5 by over 0.1 eV. In a small cell, VASP's HSE06 repeated 172 sums of the two relaxation energies to 0.3% of their mean in the wider gaps, and to 0.5% in the narrower. In one more it ended in another electronic state, and was 55% higher. A barrier that rests on an extended curve is rough. Searching 61 defects again, with three times the random moves, found a lower state at 7 of their 183 stable charges (4%).", "definitions": "Q is the mass-weighted distance along the straight line from the higher charge's minimum (x = 0) to the lower's (x = 1). A charge's relaxation energy is its energy at the other's structure above its own minimum. Its phonon energy is from the cell's curvature along Q about that minimum, and its Huang–Rhys factor counts the phonons in its relaxation. A barrier on the curves is the least classical energy at which the two states meet, with the carrier at its band's edge. Tunnelling or a crossing off the line can make a real activation energy far lower, and a repulsive centre's field adds to it. Marcus's is (released − λ)²/4λ, for the mean relaxation energy λ, where the two are within twofold. A capture is inverted if it releases more than the final charge's relaxation energy. Light's energies are vertical ones, between the level and that band's edge. They're given where they lie in the gap and both charges keep the carrier on the defect, and don't show that it glows. A width is at half height, for a Gaussian. It takes one vibration along the line for all those in the cell, and so is narrower than they would give wherever soft and stiff ones both take part. A cross-section is for direct capture by many phonons alone, into one final structure, and is the coefficient over √(3kT/m), with the density-of-states mass. It leaves out capture through excited or hydrogen-like states, other vibrations, Auger capture and light, so a real one can be far larger. The carrier is taken to be in its band, though many oxides trap holes by themselves. A host's atom between the sites, with an empty site beside it, has sometimes just swung aside by about 1 Å, with its bonds whole. A small v is a vacancy.", "notes_with_values_in_HSE06_unless_they_name_another_method": ["Some of these results are doubtful; see the notes after them."], "band_gap_eV": {"HSE06": 3.14, "DD-r²SCAN": 3.5, "HISS": 3.68, "r²SCAN": 2.61}, "level_above_valence_band_eV": {"HSE06": 1.71, "DD-r²SCAN": 1.78, "HISS": 2.02, "r²SCAN": 1.24}, "distance_between_the_minima_u½Å": {"HSE06": 1.77, "DD-r²SCAN": 1.78, "HISS": 1.85, "r²SCAN": 1.72}, "longest_move_of_an_atom_Å": {"HSE06": 0.24, "DD-r²SCAN": 0.24, "HISS": 0.25, "r²SCAN": 0.23}, "part_of_each_relaxation_energy_from_ions_beyond_the_cell_eV": 0.09, "states": [{"charge": 2, "net_spin_μB": 0, "structure_in_HSE06": "One F lies between the sites, with 1 P at 1.61 Å and 1 Si at 1.72 Å. One P lies 0.52 Å from a 4-fold site of C, with 1 F at 1.61 Å and 4 Si at 2.11 to 2.71 Å. Those two atoms are 1.61 Å apart.", "relaxation_energy_eV": {"HSE06": 0.75, "DD-r²SCAN": 0.74, "HISS": 0.86, "r²SCAN": 0.66}, "phonon_energy_meV": {"HSE06": 44, "DD-r²SCAN": 44, "HISS": 46, "r²SCAN": 43}, "Huang_Rhys_factor": {"HSE06": 16.0, "DD-r²SCAN": 15.0, "HISS": 17.0, "r²SCAN": 14.0}}, {"charge": 1, "net_spin_μB": 1, "structure_in_HSE06": "One F lies between the sites, with 1 Si at 1.63 Å and 1 P at 1.77 Å. One P lies 0.77 Å from a 4-fold site of C, with 1 F at 1.77 Å, 4 Si at 2.10 to 2.38 Å and 3 C at 2.65 to 2.72 Å. Those two atoms are 1.77 Å apart.", "relaxation_energy_eV": {"HSE06": 0.6, "DD-r²SCAN": 0.65, "HISS": 0.71, "r²SCAN": 0.57}, "phonon_energy_meV": {"HSE06": 41, "DD-r²SCAN": 42, "HISS": 43, "r²SCAN": 40}, "Huang_Rhys_factor": {"HSE06": 13.0, "DD-r²SCAN": 14.0, "HISS": 15.0, "r²SCAN": 13.0}}], "electron_capture": {"reaction": "P_C–F_i(+2) + e⁻ → P_C–F_i(+1)", "centre": "attractive", "energy_released_eV": {"HSE06": 1.43, "DD-r²SCAN": 1.73, "HISS": 1.66, "r²SCAN": 1.37}, "barrier_rests_on_an_extended_curve_in": "HSE06, DD-r²SCAN, HISS and r²SCAN", "barrier_on_the_curves_eV": {"DD-r²SCAN": "0.7 to 1.1, by where the extension begins", "HISS": "0.5 to 0.8, by where the extension begins"}, "Marcus's_barrier_eV": {"HSE06": 0.21, "DD-r²SCAN": 0.38, "HISS": 0.24, "r²SCAN": 0.23}, "emitted_light_eV": {"HSE06": 0.82, "DD-r²SCAN": 1.08, "HISS": 0.95, "r²SCAN": 0.8}, "its_width_at_0_K_eV": {"HSE06": 0.36, "DD-r²SCAN": 0.39, "HISS": 0.4, "r²SCAN": 0.36}, "absorbed_light_that_frees_the_carrier_eV": {"HSE06": 2.17, "DD-r²SCAN": 2.47, "HISS": 2.52, "r²SCAN": 2.02}, "doubts_on_the_cross_section": "An attractive centre often captures much faster through its hydrogen-like states.", "direct_multiphonon_cross_section_at_300_K_cm²": {"HSE06": 4.5e-16, "r²SCAN": 6.1e-16}, "in_HSE06": {"coupling_eV_per_u½Å": 0.076, "coupling_taken_at": "P_C–F_i(+1)", "Sommerfeld_factor_at_300_K": 19.0, "coefficient_at_300_K_cm³_per_s": 8.9e-09, "cross_section_cm²": {"150 K": 4.7e-16, "450 K": 6.8e-16}, "its_activation_energy_near_300_K_eV": 0.02}}, "hole_capture": {"reaction": "P_C–F_i(+1) + h⁺ → P_C–F_i(+2)", "centre": "repulsive", "energy_released_eV": {"HSE06": 1.71, "DD-r²SCAN": 1.78, "HISS": 2.02, "r²SCAN": 1.24}, "Marcus's_barrier_eV": {"HSE06": 0.4, "DD-r²SCAN": 0.42, "HISS": 0.49, "r²SCAN": 0.16}, "emitted_light_eV": {"HSE06": 0.97, "DD-r²SCAN": 1.03, "HISS": 1.16, "r²SCAN": 0.59}, "its_width_at_0_K_eV": {"HSE06": 0.45, "DD-r²SCAN": 0.44, "HISS": 0.48, "r²SCAN": 0.42}, "absorbed_light_that_frees_the_carrier_eV": {"HSE06": 2.32, "DD-r²SCAN": 2.43, "HISS": 2.73, "r²SCAN": 1.81}, "doubts_on_the_cross_section": "With the coupling at P_C–F_i(+1) instead, HSE06 gives 1.7e-22 cm².", "direct_multiphonon_cross_section_at_300_K_cm²": {"HSE06": 3.3e-21, "DD-r²SCAN": 1.2e-21, "HISS": 4.3e-22, "r²SCAN": 2.2e-19}, "its_range_among_the_hybrids_in_decades": 0.9, "in_HSE06": {"coupling_eV_per_u½Å": 0.014, "coupling_taken_at": "P_C–F_i(+2)", "Sommerfeld_factor_at_300_K": 0.0028, "coefficient_at_300_K_cm³_per_s": 3.1e-14, "cross_section_cm²": {"150 K": 2.2e-22, "450 K": 2e-20}, "its_activation_energy_near_300_K_eV": 0.11}}, "agreement_between_methods": {"the_level_lies": {"in the gap's upper half": "HSE06, DD-r²SCAN and HISS", "in the gap's lower half": "r²SCAN"}, "the_lower_barrier_on_the_curves_is": {"neither, within 0.05 eV or both too high": "HSE06", "the hole's": "r²SCAN"}, "the_electron's_capture_is": {"inverted": "HSE06, DD-r²SCAN, HISS and r²SCAN"}, "the_hole's_capture_is": {"inverted": "HSE06, DD-r²SCAN, HISS and r²SCAN"}, "range_of_λ_among_the_hybrids_as_percent_of_its_mean": 15}, "atoms_in_HSE06": {"orbital_that_takes_the_carrier": "By Löwdin's projections at x = 0.5 and one k-point, which can make like atoms differ, it has 36% on P1 (mostly p), 6% on Si4 (mostly p), 5% on Si5 (mostly p), 5% on C3 (mostly p), 5% on F1 (mostly p) and 5% on C4 (mostly p), and 6% on the half of the atoms that is furthest from the defect.", "bonds_and_near_distances_that_change_most_Å_from_+2_to_+1": ["Si5–P1 2.706 → 2.383", "Si1–C5 2.322 → 2.482", "F1–P1 1.611 → 1.770", "Si1–F1 1.719 → 1.628", "Si7–Si1 2.613 → 2.688", "Si1–Si6 2.632 → 2.701"], "columns": "atom | place at x = 0, in Å from the defect's middle | move to x = 1, in Å | moments at x = 0 and 1, in μB | Bader charges likewise", "nearest_atoms": ["F1 | 0.22 -0.13 -0.76 | -0.06 0.04 0.05 | 0.00 0.04 | -0.95 -0.94", "P1 | -0.22 0.13 0.76 | 0.01 -0.01 0.24 | 0.00 0.30 | -0.78 -1.30", "Si1 | -0.16 0.10 -2.43 | 0.00 0.00 0.12 | 0.00 0.01 | 2.95 2.97", "Si2 | -0.19 2.23 0.99 | 0.01 -0.01 0.01 | 0.00 0.04 | 2.81 2.78", "Si3 | -2.02 -0.94 0.99 | 0.01 -0.01 0.01 | 0.00 0.04 | 2.81 2.78", "Si4 | 1.63 -0.93 1.11 | 0.01 -0.01 -0.03 | 0.00 0.05 | 2.80 2.78", "C1 | -0.19 -1.75 -2.44 | 0.00 0.01 0.01 | 0.00 0.00 | -2.86 -2.87", "C2 | 1.43 1.05 -2.43 | 0.00 0.00 0.00 | 0.00 0.00 | -2.86 -2.87", "Si5 | -0.16 0.10 3.47 | -0.02 0.01 -0.08 | 0.00 0.10 | 2.81 2.72", "C3 | -0.18 1.92 2.85 | 0.00 0.08 0.03 | 0.00 0.06 | -2.79 -2.79", "C4 | -1.74 -0.80 2.85 | -0.07 -0.04 0.03 | 0.00 0.06 | -2.79 -2.79", "Si6 | 1.45 1.05 -4.28 | -0.02 -0.01 0.00 | 0.00 0.00 | 2.88 2.88", "C5 | -0.18 0.11 -4.75 | 0.00 0.00 -0.04 | 0.00 0.00 | -2.85 -2.85", "Si7 | -1.79 1.04 -4.24 | 0.02 -0.01 0.00 | 0.00 0.00 | 2.86 2.86"]}, "curves_in_HSE06": {"columns": "x | Q in u½Å | the cell's energy in eV above its own minimum, of P_C–F_i(+2) | of P_C–F_i(+1). Brackets mark a point that the curve leaves out, as one charge's electrons are changing their state there or before it, and a dash one that wasn't obtained.", "points": ["-1.69 | -3.00 | 2.615 | –", "-1.28 | -2.26 | 1.418 | –", "-0.87 | -1.53 | 0.620 | (1.631)", "-0.45 | -0.79 | 0.156 | (1.006)", "0.00 | 0.00 | 0.000 | 0.516", "0.25 | 0.44 | 0.045 | 0.304", "0.50 | 0.89 | 0.174 | 0.142", "0.75 | 1.33 | 0.380 | 0.037", "1.00 | 1.77 | 0.659 | 0.000", "1.49 | 2.64 | 1.419 | 0.171", "1.90 | 3.36 | 2.311 | 0.645", "2.27 | 4.02 | 3.418 | 1.455", "2.61 | 4.62 | (4.832) | 2.669"]}, "host_crystal": {"primitive_cell_Å": ["3.0779 0.0000 0.0000", "-1.5390 2.6655 0.0000", "0.0000 0.0000 10.0772"], "supercell_matrix": [[0, 4, 0], [2, -1, -1], [-5, -2, 0]], "nearest_image_Å": 12.3, "means_over_directions_in_r²SCAN": {"optical_permittivity": 6.64, "static_permittivity": 10.0, "mean_longitudinal_optical_phonon_meV": 121}, "masses_of_one_band_and_valley_in_HSE06": {"electron": {"density_of_states": 0.35, "harmonic_mean": 0.34}, "hole": {"density_of_states": 1.6, "harmonic_mean": 0.68}}}, "notes_on_the_results": {"notes_with_values_in_HSE06_unless_they_name_another_method": ["P_C–F_i(+1) has a lower state in which a carrier is spread over the cell, which isn't counted.", "P_C–F_i(+1) is never the lowest charge (a negative U), by at least 1.42 eV: +2 and 0 are equal at 0.30 eV from the valence band's edge, though their lowest states and its own aren't all on one kind of site.", "In the search for starts this pair at +2 lay above its separated parts at every Fermi level, so there it isn't bound, and would last only while they can't move."]}, "run_times": ["HSE06 relaxation and search for lower electronic states in our DFT code, 3 runs (161 atoms): 27 to 36 s each on one H100.", "HSE06 in our DFT code: both charges' relaxations, the points of both curves, and the searches for lower electronic states (161 atoms): 223 s on one H100.", "HSE06 relaxation of the perfect supercell, and band edges in the primitive cell, in our DFT code (160 atoms): 17 s on one H200.", "HSE06 electron–phonon couplings with the band edges in our DFT code (161 atoms): 147 s on one H100.", "DD-r²SCAN in our DFT code: both charges' relaxations, the points of both curves, and the searches for lower electronic states (161 atoms): 298 s on one H100.", "DD-r²SCAN relaxation of the perfect supercell, and band edges in the primitive cell, in our DFT code (160 atoms): 17 s on one H200.", "HISS in our DFT code: both charges' relaxations, the points of both curves, and the searches for lower electronic states (161 atoms): 255 s on one H100.", "HISS relaxation of the perfect supercell, and band edges in the primitive cell, in our DFT code (160 atoms): 24 s on one H200.", "r²SCAN in our DFT code: both charges' relaxations, the points of both curves, and the searches for lower electronic states (161 atoms): 1,690 s on 32 vCPUs (Intel Xeon Platinum 8488C).", "r²SCAN relaxation of the perfect supercell, and band edges in the primitive cell, in our DFT code (160 atoms): 28 s on 32 vCPUs (AMD EPYC)."]}